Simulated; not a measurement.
{"formula": "Hg2PdF6", "space_group": "P4_2/mnm", "property": "altermagnetism and spin splitting", "method": {"name": "r²SCAN", "program": "dft", "known_error": "Its classing of a given order agreed with a second analysis for all 137 antiferromagnets in our tests, so it is as sure as the calculated order and structure."}, "notes": ["These values belong to the calculated collinear order, which may well not be the real one, and another order would have others.", "In the calculated order, spins are opposed in half of the Pd–Pd pairs at 5.13 Å and in half at 6.50 Å. The real crystal's pattern can be another.", "The values leave out spin–orbit coupling.", "The remaining notes are on the crystal's structure and ground state.", "r²SCAN can choose the wrong magnetic order, or give one to a crystal that really has none."], "caution": "The crystal's structure or ground state is in some doubt; see the notes after the results.", "structure": {"cell": {"a": 5.127, "c": 10.796}, "sites": [["Hg", "4e", 0, 0, 0.3339], ["Pd", "2a", 0, 0, 0], ["F", "4f", 0.2981, 0.2981, 0], ["F", "8j", 0.3129, 0.3129, 0.3417]], "relaxed_in": "r²SCAN", "starting_structure": "a calculated one from the Alexandria database"}, "values": {"is_altermagnet": false, "largest_spin_moment_within_a_sphere_μB": 1.4, "best_other_order_less_best_altermagnet_meV_per_magnetic_atom": -7.6}, "ground_state": {"method": "r²SCAN", "program": "dft", "energy_above_hull_meV_per_atom": 44, "magnetic_order": "antiferromagnetic"}, "notes_on_the_results": {"notes": ["It isn't an altermagnet, since a translation takes one spin's atoms to the other's, which makes the two spins' bands the same at every k-point. Of the orders that were searched, the best altermagnet lies 7.6 meV per Pd higher. That compares the best order of each sort on the structure and k-points of the search's rougher runs, and so leaves out what each gains by relaxing.", "The remaining notes are on the crystal's structure and ground state.", "Without a U, the gap in r²SCAN of a compound with moments on an open d shell can be several times too narrow."]}}